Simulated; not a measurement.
{"formula": "NiPdZnGa", "space_group": "F-43m", "property": "orbital make-up of the electronic states", "method": {"name": "r²SCAN, with Löwdin's projections of the states", "program": "our DFT code", "known_error": "In our tests on 61 crystals, our DFT code and VASP agreed within 0.05 eV on a centre and 1 point on a share nine times in ten, but another choice of orbitals often changes a share by 10 to 60% of itself, and typically moves a centre by 0.1 eV, or by 0.3 for an early metal's d and 0.7 for a metal's p."}, "notes": ["Our DFT code projects the states on free atoms' orbitals, made orthogonal by Löwdin's method, and our own script averages over energy, so counts and shares are approximate.", "A shell's centre is the mean energy of the middle 80% of its filled states, over all its element's atoms, and its marks are the means around their 10% and 90% points. Its count includes its share of the bonds, so a formally empty shell has one too.", "In our tests against measurement (in arXiv:1505.05245 and arXiv:2007.11150), r²SCAN put the d states of Zn and Cd 1.6 to 3.2 eV too high.", "Energies are from the Fermi level, and states are counted down to −12 eV, or −17 for Zn 3d, Ga 4s and Ga 4p. A shell may have gaps between its marks, so its centre is a mean and needn't be a level. Weight in a distant band can pull a mark far out, and the centre too.", "Densities of states are of both spins, and are converged to about 5%, except beside narrow peaks and in dips. Those at the Fermi level are averaged over about 0.1 eV, so beside a steep edge they take in its tail.", "The rest of the states lies in shells that aren't named, such as most elements' outer s, or in no orbital, as between the atoms. Most metals' empty p shells aren't projected on, so their neighbours' counts and shares take in part of that weight."], "structure": {"cell": {"a": 5.932}, "sites": [["Ni", "4a", 0, 0, 0], ["Pd", "4b", 0.5, 0.5, 0.5], ["Zn", "4c", 0.25, 0.25, 0.25], ["Ga", "4d", 0.75, 0.75, 0.75]], "relaxed_in": "r²SCAN", "starting_structure": "a calculated one from the Open Quantum Materials Database"}, "values": {"filled_shells": {"Ni 3d": {"electrons_per_atom": 9.0, "centre_eV": -1.76, "lower_mark_eV": -3.2, "upper_mark_eV": -0.9}, "Pd 4d": {"electrons_per_atom": 9.4, "centre_eV": -3.91, "lower_mark_eV": -6.0, "upper_mark_eV": -2.0}, "Zn 3d": {"electrons_per_atom": 10.0, "centre_eV": -7.7, "lower_mark_eV": -8.0, "upper_mark_eV": -6.9}, "Ga 4s": {"electrons_per_atom": 1.3, "centre_eV": -7.58, "lower_mark_eV": -9.8, "upper_mark_eV": -2.9}, "Ga 4p": {"electrons_per_atom": 2.7, "centre_eV": -4.07, "lower_mark_eV": -7.7, "upper_mark_eV": -0.8}}, "states_at_the_fermi_level_per_eV_per_atom": 0.44, "mean_states_per_eV_per_atom_in_ranges_from_the_fermi_level": {"−1.5 to 0 eV": 0.63, "−0.3 to 0 eV": 0.52, "0 to 0.3 eV": 0.39, "0 to 1.5 eV": 0.3}, "shares_at_the_fermi_level_percent": {"Ni 3d": 39, "Ga 4p": 25, "Pd 4d": 15, "Ga 4s": 4, "Zn 3d": 1, "the rest": 17}, "states_at_the_fermi_level_per_eV_per_atom_of_its_element": {"Ni 3d": 0.68, "Pd 4d": 0.26, "Zn 3d": 0.011, "Ga 4s": 0.065, "Ga 4p": 0.44}}, "ground_state": {"method": "r²SCAN", "program": "our DFT code", "energy_above_hull_meV_per_atom": 80, "magnetic_order": "none"}, "notes_on_the_results": {"notes": ["Within 1.5 eV of the Fermi level the density of states, per eV and atom and averaged over about 0.1 eV, is highest (2.86) at the lower end of that range. Within 1.5 eV of the Fermi level it is lowest (0.22) at the upper end of that range."]}, "run_times": {"this_property": ["Our DFT code, r²SCAN single point with density of states (4 atoms, 10×10×10 k-mesh, 19×19×19 k-mesh for the density of states): 25 s on 4 vCPUs (Intel Xeon)."]}}